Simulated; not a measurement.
{"formula": "BaSrPdGa", "space_group": "R3m", "property": "orbital make-up of the electronic states", "method": {"name": "r²SCAN+rVV10, with Löwdin's projections of the states", "program": "our DFT code", "known_error": "In our tests on 61 crystals, our DFT code and VASP agreed within 0.05 eV on a centre and 1 point on a share nine times in ten, but another choice of orbitals often changes a share by 10 to 60% of itself, and typically moves a centre by 0.1 eV, or by 0.3 for an early metal's d and 0.7 for a metal's p."}, "notes": ["Our DFT code projects the states on free atoms' orbitals, made orthogonal by Löwdin's method, and our own script averages over energy, so counts and shares are approximate.", "A shell's centre is the mean energy of the middle 80% of its filled states, over all its element's atoms, and its marks are the means around their 10% and 90% points. Its count includes its share of the bonds, so a formally empty shell has one too.", "Energies are from the Fermi level, and states are counted down to −12 eV, or −17 for Ba 5p, Ga 4s and Ga 4p. A shell may have gaps between its marks, so its centre is a mean and needn't be a level. Weight in a distant band can pull a mark far out, and the centre too.", "Densities of states are of both spins, and are converged to about 5%, except beside narrow peaks and in dips. Those at the Fermi level are averaged over about 0.1 eV, so beside a steep edge they take in its tail.", "The rest of the states lies in shells that aren't named, such as most elements' outer s, or in no orbital, as between the atoms. Most metals' empty p shells aren't projected on, so their neighbours' counts and shares take in part of that weight.", "The empty d shells of Ba and Sr are projected on for the shares, and not for the counts.", "The d shells of Ba and Sr are wide enough to take in part of the neighbours' states, so their weight at the Fermi level can be too high.", "These states are calculated without spin–orbit coupling, which would split Ba 5p."], "caution": "The crystal's structure or ground state is in some doubt; see the notes after the results.", "values": {"filled_shells": {"Ba 5p": {"electrons_per_atom": 6.0, "centre_eV": -14.17, "lower_mark_eV": -14.4, "upper_mark_eV": -14.0}, "Pd 4d": {"electrons_per_atom": 9.5, "centre_eV": -3.1, "lower_mark_eV": -3.8, "upper_mark_eV": -2.3}, "Ga 4s": {"electrons_per_atom": 1.6, "centre_eV": -6.1, "lower_mark_eV": -7.2, "upper_mark_eV": -1.5}, "Ga 4p": {"electrons_per_atom": 2.7, "centre_eV": -1.86, "lower_mark_eV": -4.0, "upper_mark_eV": -0.2}}, "states_at_the_fermi_level_per_eV_per_atom": 0.87, "mean_states_per_eV_per_atom_in_ranges_from_the_fermi_level": {"−1.5 to 0 eV": 0.56, "−0.3 to 0 eV": 0.9, "0 to 0.3 eV": 0.72, "0 to 1.5 eV": 0.96}, "shares_at_the_fermi_level_percent": {"Ga 4p": 32, "Ba 5d": 25, "Sr 4d": 18, "Pd 4d": 7, "Ga 4s": 2, "the rest": 16}, "states_at_the_fermi_level_per_eV_per_atom_of_its_element": {"Ba 5d": 0.88, "Sr 4d": 0.64, "Pd 4d": 0.23, "Ga 4s": 0.066, "Ga 4p": 1.12}}, "structure": {"cell": {"a": 4.468, "c": 24.705}, "sites": [["Ba", "3a", 0, 0, 0], ["Sr", "3a", 0, 0, 0.1687], ["Pd", "3a", 0, 0, 0.4204], ["Ga", "3a", 0, 0, 0.7554]], "relaxed_in": "r²SCAN+rVV10", "starting_structure": "a calculated one from the Alexandria database"}, "ground_state": {"method": "r²SCAN+rVV10", "program": "our DFT code", "energy_above_hull_meV_per_atom": 35, "magnetic_order": "ferromagnetic", "kind_of_order_is_decided_in_this_method": false}, "notes_on_the_results": {"notes": ["Within 1.5 eV of the Fermi level the density of states, per eV and atom and averaged over about 0.1 eV, is highest (1.44) at +1.35 eV. Within 1.5 eV of the Fermi level it is lowest (0.25) at −1.20 eV.", "The remaining notes are on the crystal's structure and ground state.", "The magnetic order is undecided, since no order with opposed spins was tried. DFT often gives a metal weak moments that the real one lacks, so this one's may not be real."]}, "run_times": {"this_property": ["Our DFT code, r²SCAN+rVV10 single point with density of states, 2 runs (4 atoms, 9×9×9 k-mesh, 17×17×17 k-mesh for the density of states, spin-polarised): 71 to 86 s each on 16 vCPUs (AMD EPYC).", "Of these, the runs added for the analysis of the shells (methods run: r²SCAN+rVV10) used 19 vCPU-minutes.", "Of these, the runs added for the analysis of the Fermi level (methods run: r²SCAN+rVV10) used 23 vCPU-minutes.", "A calculation may also rest on runs that weren't added for it."]}}